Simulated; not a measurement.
{"formula": "AgIn8Ga2", "space_group": "Immm", "property": "orbital make-up of the electronic states", "method": {"name": "r²SCAN, with Löwdin's projections of the states", "program": "our DFT code", "known_error": "In our tests on 61 crystals, our DFT code and VASP agreed within 0.05 eV on a centre and 1 point on a share nine times in ten, but another choice of orbitals often changes a share by 10 to 60% of itself, and typically moves a centre by 0.1 eV, or by 0.3 for an early metal's d and 0.7 for a metal's p."}, "notes": ["Our DFT code projects the states on free atoms' orbitals, made orthogonal by Löwdin's method, and our own script averages over energy, so counts and shares are approximate.", "A shell's centre is the mean energy of the middle 80% of its filled states, over all its element's atoms, and its marks are the means around their 10% and 90% points. Its count includes its share of the bonds, so a formally empty shell has one too.", "Energies are from the Fermi level, and states are counted down to −12 eV, or −17 for In 5s, In 5p, Ga 4s and Ga 4p. A shell may have gaps between its marks, so its centre is a mean and needn't be a level. Weight in a distant band can pull a mark far out, and the centre too.", "Densities of states are of both spins, and are converged to about 5%, except beside narrow peaks and in dips. Those at the Fermi level are averaged over about 0.1 eV, so beside a steep edge they take in its tail.", "The rest of the states lies in shells that aren't named, such as most elements' outer s, or in no orbital, as between the atoms. Most metals' empty p shells aren't projected on, so their neighbours' counts and shares take in part of that weight.", "These states are calculated without spin–orbit coupling, which would split In 5p."], "structure": {"cell": {"a": 4.527, "b": 8.701, "c": 13.547}, "sites": [["Ag", "2a", 0, 0, 0], ["In", "4h", 0, 0.1871, 0.5], ["In", "4j", 0.5, 0, 0.1412], ["In", "8l", 0, 0.2698, 0.1597], ["Ga", "4i", 0, 0, 0.3108]], "relaxed_in": "r²SCAN", "starting_structure": "a calculated one from the Alexandria database"}, "values": {"filled_shells": {"Ag 4d": {"electrons_per_atom": 9.8, "centre_eV": -5.02, "lower_mark_eV": -5.7, "upper_mark_eV": -4.0}, "In 5s": {"electrons_per_atom": 1.3, "centre_eV": -4.69, "lower_mark_eV": -8.7, "upper_mark_eV": -1.0}, "In 5p": {"electrons_per_atom": 1.8, "centre_eV": -3.69, "lower_mark_eV": -8.1, "upper_mark_eV": -0.6}, "Ga 4s": {"electrons_per_atom": 1.3, "centre_eV": -5.28, "lower_mark_eV": -9.1, "upper_mark_eV": -1.1}, "Ga 4p": {"electrons_per_atom": 1.9, "centre_eV": -3.67, "lower_mark_eV": -7.8, "upper_mark_eV": -0.6}}, "states_at_the_fermi_level_per_eV_per_atom": 0.42, "mean_states_per_eV_per_atom_in_ranges_from_the_fermi_level": {"−1.5 to 0 eV": 0.41, "−0.3 to 0 eV": 0.44, "0 to 0.3 eV": 0.42, "0 to 1.5 eV": 0.42}, "shares_at_the_fermi_level_percent": {"In 5p": 53, "In 5s": 22, "Ga 4p": 13, "Ga 4s": 6, "Ag 4d": 1, "the rest": 6}, "states_at_the_fermi_level_per_eV_per_atom_of_its_element": {"Ag 4d": 0.05, "In 5s": 0.13, "In 5p": 0.3, "Ga 4s": 0.13, "Ga 4p": 0.29}}, "ground_state": {"method": "r²SCAN", "program": "our DFT code", "energy_above_hull_meV_per_atom": 86, "magnetic_order": "none"}, "notes_on_the_results": {"notes": ["Within 1.5 eV of the Fermi level the density of states, per eV and atom and averaged over about 0.1 eV, is highest (0.45) at +1.00 eV. Within 1.5 eV of the Fermi level it is lowest (0.38) at −1.00 eV."]}, "run_times": {"this_property": ["Our DFT code, r²SCAN single point with density of states (11 atoms, 9×9×9 k-mesh, 16×16×16 k-mesh for the density of states): 83 s on 16 vCPUs (AMD EPYC)."]}}